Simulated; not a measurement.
{"property": "core-level binding energies and their shifts (XPS)", "surface": "bare anatase TiO₂(101)", "species": "What this step leaves on the surface.", "step": "Further dissociation, on bare anatase TiO₂(101): first MoO₂Cl₂ dissociates at its bond to Cl; and in this step the fragment gives Cl to the face", "equation": "MoO₂Cl* → MoO₂* + Cl*", "notation": "A star marks what is bound to the surface.", "molecules": ["MoO₂Cl₂, dichlorodioxomolybdenum"], "structure_from": "r²SCAN+rVV10 in our DFT code relaxed it, after a search with a learned potential. In that functional the step's energy is -0.21 eV, where a negative one is downhill. That doesn't show that the step occurs, and the product may have lower forms.", "series": ["Core levels after a step on several surfaces: first MoO₂Cl₂ dissociates at its bond to Cl; and in this step the fragment gives Cl to the face, changing the surface", "Core levels after a step on bare anatase TiO₂(101): MoO₂Cl₂ loses one Cl after another, the first as it arrives from the gas, changing the number of ligands already lost"], "slab": "The slab was cut from the bulk crystal, with 4 corrugated layers, of which the lowest is held. Its back is bare and relaxed. Here its cell has 98 O, 48 Ti, Mo and 2 Cl in all, on 1.16 nm², which makes 0.86 of the added species per nm².", "definition": "A binding energy is the energy that takes one electron out of that atom's core shell, with the other electrons relaxed and the nuclei held, as in the main line of an X-ray photoelectron spectrum (XPS). It counts from the clean face's vacuum level, with the substrate's own lines held where they are on the clean face, as spectra are aligned in practice. A measured spectrum counts from the sample's Fermi level, and so lies several eV lower, so it's the distances between the lines here, the substrate's included, that compare with one. A shift is this line less the other, so that a positive one is a higher binding energy. Its initial-state part is the change in the depth of the shell's Kohn–Sham level without a hole, and its final-state part is the rest, which is negative where the hole is better screened. Satellites, multiplets and vibrations are left out.", "method": "Plane-wave PAW DFT in VASP 6.6.1, in r²SCAN, HSE06 and PBEsol, all on that one structure, with a cutoff of 450 eV, real-space projectors, Gaussian smearing of 0.05 eV, the Γ point, and the Coulomb kernel cut off across the vacuum. The PAW files are O, Ti_sv, Mo_sv and Cl_GW. Each energy is the difference of two self-consistent total energies, with and without the hole (ΔSCF). The hole is spherical and has no spin, and the rest of the core is frozen. The runs have no spin. The electron leaves the slab. Our own classical correction turns the thin slab, with a hole in every cell, into a thick solid with one hole. It treats the hole as a charge in a layered dielectric (after Komsa and Pasquarello, Phys. Rev. Lett. 110, 095505, 2013), whose permittivity is the slab's own answer to a field in r²SCAN. With a hole the bands' fillings are held, with few or no empty bands, so VASP's warnings of too few bands and of their order are expected. The energy is minimised until a step gains under 3 meV, or for at most 16 steps (twice, if those still gain over 30), in PBEsol from the ground state's orbitals, and then in each other functional from the last one's. That aims at the state which grows out of the ground state, though where the hole pulls an empty level down, electrons can drift into it. Charges are Bader's, from critic2, and count the hole's own. They're only a rough guide to a shift, since a hole makes its atom's basin swell, and the border between two atoms of one element moves easily. So a species' gain of Bader electrons overstates what the hole draws from the slab, most of all where its atom is bonded to the surface. A bond here is a distance within about 0.4 Å of the sum of two covalent radii.", "scale": "", "known_errors": "Our lab check was on OH, water and small molecules on oxides, half of them on TiO₂. r²SCAN missed 14 measured shifts between two lines of one element in one sample by 0.30 eV on average, or 11% of their mean size (HSE06 by 0.31 eV and PBEsol by 0.29 eV), and by 1.1 at most, and had the right sign in 14 of the 14 of 0.2 eV or more. It missed 4 distances between lines of unlike elements by 0.34 eV on average, or 0.16% (HSE06 by 0.26 eV and PBEsol by 0.53 eV), and by 0.5 at most. That met our own marks. It had no case like this one, with such a species on this sort of substrate, so these values' errors may be larger. A transition metal's own line in a compound is less sure: r²SCAN missed 6 measured shifts of Ti, Cr, Fe and Co between gases by 0.45 eV on average, or 18% (HSE06 by 0.30 eV). The scale of Mo and Ti is set in a metallic crystal, and carries over to other materials less well. On such scales r²SCAN's binding energies of gases were off from measurements by -0.1 to +0.1 eV for Sn, -1.2 to -0.3 eV for Ti, -1.1 to -0.3 eV for Cr, +0.3 to +0.4 eV for Fe and +0.2 to +0.9 eV for Co (at most 0.3%), and no other element was tested. A distance between such a line and another element's has that error too, and shifts between like compounds should be surer. On the molecules by which we chose the PAW files, r²SCAN's shifts differed on average from those of all-electron PySCF, whose whole core relaxes, by 0.17 eV for Mo (3%; 4 molecules; 0.04 eV in the final-state part alone), 0.09 eV for Cl (3%; 7 molecules; 0.03 eV in the final-state part alone), 0.03 eV for O (2%; 8 molecules; 0.05 eV in the final-state part alone) and 0.09 eV for Ti (3%; 3 molecules; 0.10 eV in the final-state part alone). In tests on a few insulators and semiconductors, a line moved by 0.03 eV on average and 0.16 at most with the holes twice as far apart, at the same coverage (21 holes, in PBEsol); by 0.03 eV on average and 0.10 at most with a thicker slab (9 holes, in PBEsol); by 0.01 eV on average and 0.08 at most with a finer k-mesh (15 holes, in PBEsol); by 0.03 eV on average and 0.13 at most with a cutoff of 600 eV and exact projectors (9 holes, in r²SCAN). Between our thin slabs of one compound, the distance of the substrate's own lines from each other varies by up to about 0.4 eV (0.7 in SrTiO₃). No shift of a surface species from a free molecule was checked against measurements, and such a one also has the error of the face's vacuum level. The lines are for this coverage, and include the field of the species in the other cells. In three PBEsol tests outside metals, a quarter of the coverage moved a line by 0.14 to 0.37 eV, or 14 to 27% of the species' change to the vacuum level. A line also depends on its structure: bonds 0.02 Å shorter moved one molecule's Hf 4f by 0.22 eV.", "substrate": {"about": "Its own lines are of a hole on one atom near the clean slab's middle, which is only 6 Å under its outermost atoms, moved by their initial-state shifts to the mean of that element's atoms there.", "binding_energy_eV": {"Ti 2p3/2": {"r²SCAN": 463.4, "HSE06": 463.7, "PBEsol": 462.98}, "O 1s": {"r²SCAN": 535.58, "HSE06": 535.64, "PBEsol": 535.67}}, "electronic_permittivity_in_the_slab's_middle_in_r²SCAN": 5.5, "change_of_the_vacuum_level_from_the_clean_face's_in_r²SCAN_eV": 0.83}, "lines": [{"line": "Mo 3d5/2", "atom": "Mo1", "which_is": "Mo in MoO2, bonded to 2 O, and to 2 O of the surface", "atoms_like_it_with_itself": 1, "bond_lengths_ang": {"O": [1.67, 1.8], "surface O": [1.79, 1.87]}, "height_over_the_clean_face's_outermost_heavy_atom_ang": 1.4, "doubt": "The functionals differ by over 1 eV, which is far more than usual.", "binding_energy_eV": {"r²SCAN": 237.53, "HSE06": 238.34, "PBEsol": 237.02}, "shifts": [{"from": "free MoO2Cl2's Mo bonded to 2 O and 2 Cl", "eV": {"r²SCAN": -2.09, "HSE06": -1.93, "PBEsol": -2.12}, "initial-state_part_in_r²SCAN_eV": -0.41, "final-state_part_in_r²SCAN_eV": -1.68}], "in_r²SCAN": {"bader_charge_without_and_with_the_hole_e": [2.67, 2.41], "species'_gain_of_bader_electrons_with_the_hole": 0.71, "correction_for_the_hole's_images_already_included_eV": 3.33}}, {"line": "Cl 2p3/2", "atom": "Cl2", "which_is": "Cl, bonded to 2 Ti of the surface", "atoms_like_it_with_itself": 1, "bond_lengths_ang": {"surface Ti": [2.43, 2.44]}, "height_over_the_clean_face's_outermost_heavy_atom_ang": 0.6, "binding_energy_eV": {"r²SCAN": 203.91, "HSE06": 204.01, "PBEsol": 203.91}, "shifts": [{"from": "free MoO2Cl2's Cl bonded to Mo", "eV": {"r²SCAN": -2.63, "HSE06": -2.58, "PBEsol": -2.65}, "initial-state_part_in_r²SCAN_eV": -1.01, "final-state_part_in_r²SCAN_eV": -1.62}], "in_r²SCAN": {"bader_charge_without_and_with_the_hole_e": [-0.59, 0.05], "species'_gain_of_bader_electrons_with_the_hole": 0.25, "correction_for_the_hole's_images_already_included_eV": 3.21}}, {"line": "O 1s", "atom": "O3", "which_is": "O in MoO2, bonded to Mo, and to Ti of the surface", "atoms_like_it_with_itself": 1, "bond_lengths_ang": {"Mo": [1.8], "surface Ti": [1.99]}, "height_over_the_clean_face's_outermost_heavy_atom_ang": 1.2, "binding_energy_eV": {"r²SCAN": 535.84, "HSE06": 535.89, "PBEsol": 535.93}, "shifts": [{"from": "the substrate's own line", "eV": {"r²SCAN": 0.26, "HSE06": 0.25, "PBEsol": 0.26}, "initial-state_part_in_r²SCAN_eV": 0.06, "final-state_part_in_r²SCAN_eV": 0.2}, {"from": "free MoO2Cl2's O bonded to Mo", "eV": {"r²SCAN": -2.55, "HSE06": -2.55, "PBEsol": -2.54}, "initial-state_part_in_r²SCAN_eV": -0.97, "final-state_part_in_r²SCAN_eV": -1.58}], "in_r²SCAN": {"bader_charge_without_and_with_the_hole_e": [-1.01, -0.66], "species'_gain_of_bader_electrons_with_the_hole": 0.46, "correction_for_the_hole's_images_already_included_eV": 3.3}}, {"line": "Cl 2p3/2", "atom": "Cl4", "which_is": "Cl, bonded to Ti of the surface", "atoms_like_it_with_itself": 1, "bond_lengths_ang": {"surface Ti": [2.24]}, "height_over_the_clean_face's_outermost_heavy_atom_ang": 1.6, "binding_energy_eV": {"r²SCAN": 203.08, "HSE06": 203.14, "PBEsol": 203.14}, "shifts": [{"from": "free MoO2Cl2's Cl bonded to Mo", "eV": {"r²SCAN": -3.46, "HSE06": -3.45, "PBEsol": -3.43}, "initial-state_part_in_r²SCAN_eV": -1.78, "final-state_part_in_r²SCAN_eV": -1.68}], "in_r²SCAN": {"bader_charge_without_and_with_the_hole_e": [-0.52, 0.1], "species'_gain_of_bader_electrons_with_the_hole": 0.36, "correction_for_the_hole's_images_already_included_eV": 3.32}}, {"line": "O 1s", "atom": "O5", "which_is": "O in MoO2, bonded to Mo", "atoms_like_it_with_itself": 1, "bond_lengths_ang": {"Mo": [1.67]}, "height_over_the_clean_face's_outermost_heavy_atom_ang": 2.9, "binding_energy_eV": {"r²SCAN": 536.04, "HSE06": 536.17, "PBEsol": 536.1}, "shifts": [{"from": "the substrate's own line", "eV": {"r²SCAN": 0.46, "HSE06": 0.53, "PBEsol": 0.43}, "initial-state_part_in_r²SCAN_eV": 0.24, "final-state_part_in_r²SCAN_eV": 0.22}, {"from": "free MoO2Cl2's O bonded to Mo", "eV": {"r²SCAN": -2.35, "HSE06": -2.27, "PBEsol": -2.37}, "initial-state_part_in_r²SCAN_eV": -0.78, "final-state_part_in_r²SCAN_eV": -1.57}], "in_r²SCAN": {"bader_charge_without_and_with_the_hole_e": [-0.76, -0.48], "species'_gain_of_bader_electrons_with_the_hole": 0.5, "correction_for_the_hole's_images_already_included_eV": 3.39}}, {"line": "Ti 2p3/2", "atom": "Ti6", "which_is": "surface Ti bonded to 5 O, and to Cl of the species", "atoms_like_it_with_itself": 3, "bond_lengths_ang": {"O": [1.89, 1.93, 1.94, 1.94, 2.02], "species Cl": [2.44]}, "height_over_the_clean_face's_outermost_heavy_atom_ang": -0.7, "binding_energy_eV": {"r²SCAN": 463.49, "HSE06": 463.79, "PBEsol": 463.05}, "shifts": [{"from": "the substrate's own line", "eV": {"r²SCAN": 0.09, "HSE06": 0.09, "PBEsol": 0.07}, "initial-state_part_in_r²SCAN_eV": 0.09, "final-state_part_in_r²SCAN_eV": 0.0}], "in_r²SCAN": {"bader_charge_without_and_with_the_hole_e": [2.3, 2.07], "range_of_the_like_atoms'_initial-state_shifts_from_this_one_eV": [-0.07, 0.01], "correction_for_the_hole's_images_already_included_eV": 3.13}}, {"line": "O 1s", "atom": "O7", "which_is": "surface O bonded to 2 Ti, and to Mo of the species", "atoms_like_it_with_itself": 1, "bond_lengths_ang": {"Ti": [2.03, 2.14], "species Mo": [1.87]}, "height_over_the_clean_face's_outermost_heavy_atom_ang": 0.1, "binding_energy_eV": {"r²SCAN": 536.29, "HSE06": 536.37, "PBEsol": 536.37}, "shifts": [{"from": "the substrate's own line", "eV": {"r²SCAN": 0.71, "HSE06": 0.73, "PBEsol": 0.7}, "initial-state_part_in_r²SCAN_eV": 0.45, "final-state_part_in_r²SCAN_eV": 0.26}], "in_r²SCAN": {"bader_charge_without_and_with_the_hole_e": [-1.14, -0.74], "correction_for_the_hole's_images_already_included_eV": 3.23}}, {"line": "Ti 2p3/2", "atom": "Ti8", "which_is": "surface Ti bonded to 5 O, and to O of the species", "atoms_like_it_with_itself": 1, "bond_lengths_ang": {"O": [1.8, 1.94, 1.97, 1.99, 2.17], "species O": [1.99]}, "height_over_the_clean_face's_outermost_heavy_atom_ang": -0.5, "binding_energy_eV": {"r²SCAN": 463.33, "HSE06": 463.6, "PBEsol": 462.93}, "shifts": [{"from": "the substrate's own line", "eV": {"r²SCAN": -0.07, "HSE06": -0.1, "PBEsol": -0.05}, "initial-state_part_in_r²SCAN_eV": -0.19, "final-state_part_in_r²SCAN_eV": 0.12}], "in_r²SCAN": {"bader_charge_without_and_with_the_hole_e": [2.31, 2.11], "correction_for_the_hole's_images_already_included_eV": 3.13}}, {"line": "O 1s", "atom": "O9", "which_is": "surface O bonded to Ti, and to Mo of the species", "atoms_like_it_with_itself": 1, "bond_lengths_ang": {"Ti": [2.02], "species Mo": [1.79]}, "height_over_the_clean_face's_outermost_heavy_atom_ang": 1.1, "binding_energy_eV": {"r²SCAN": 535.85, "HSE06": 535.92, "PBEsol": 535.95}, "shifts": [{"from": "the substrate's own line", "eV": {"r²SCAN": 0.27, "HSE06": 0.28, "PBEsol": 0.28}, "initial-state_part_in_r²SCAN_eV": 0.08, "final-state_part_in_r²SCAN_eV": 0.19}], "in_r²SCAN": {"bader_charge_without_and_with_the_hole_e": [-1.0, -0.66], "correction_for_the_hole's_images_already_included_eV": 3.3}}], "agreement_of_the_functionals": {"shifts_whose_sign_they_agree_on": 9, "shifts_whose_sign_they_disagree_on": 0, "other_shifts_within_0.1_eV_of_zero_in_one_or_more": 2, "their_mean_span": "0.06 eV, or 4% of the shifts' mean size"}, "clean_face's_top_atoms'_binding_energies_in_r²SCAN_eV": ["O bonded to 2 Ti, 0.0 Å deep: 535.58", "Ti bonded to 5 O, 0.9 Å deep: 463.26", "O bonded to 3 Ti, 0.6 Å deep: 535.92", "Ti bonded to 6 O, 1.4 Å deep: 463.46", "O bonded to 3 Ti, 1.4 Å deep: 535.66", "O bonded to 3 Ti, 2.4 Å deep: 536.18"], "structure": {"about": "In Å, with z along the outward normal. The atoms with lines are numbered, and the rest of the species and the slab's nearest atoms follow.", "cell_ang": [[11.325, 0.0, 0.0], [0.0, 10.247, 0.0], [0.0, 0.0, 26.0]], "atoms": ["Mo1 0.00 0.00 0.00", "Cl2 -1.96 -6.54 -0.76", "O3 1.50 0.98 -0.20", "Cl4 -0.01 -3.85 0.19", "O5 -0.01 -0.68 1.53", "Ti6 -1.90 -8.59 -2.07", "O7 0.02 -1.33 -1.30", "Ti8 1.92 1.86 -1.93", "O9 -1.54 0.89 -0.25", "O 1.90 3.55 -1.32", "O -1.91 -10.29 -2.90", "O -1.92 -7.35 -3.55", "O 0.01 1.40 -2.28", "O 3.79 1.34 -1.98", "O -3.81 -8.91 -2.02", "O 1.93 2.83 -3.65", "Ti 0.09 -0.40 -3.11", "Ti 0.03 -3.36 -1.99", "O 1.92 -0.07 -2.92", "Ti -1.93 -5.48 -2.95", "O 0.02 -2.24 -3.66", "Ti 1.91 4.62 -2.80", "Ti -3.82 -10.72 -2.85", "O 1.92 -3.70 -2.13", "O -1.93 -3.67 -2.17", "O -3.79 -5.20 -2.83", "Ti 3.77 -0.48 -2.84", "O -0.01 -5.13 -2.75", "O -3.78 -11.86 -1.42"]}, "run_times": ["the ground state of a slab in VASP, in PBEsol and then r²SCAN and then HSE06, with its answer to a field (149 atoms): 4,282 s on 16 vCPUs (AMD EPYC).", "a core hole of a slab in VASP, in PBEsol and then r²SCAN and then HSE06, 9 runs (149 atoms): 2,197 to 3,256 s each on 16 vCPUs (AMD EPYC, Intel Xeon)."]}